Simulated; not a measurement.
{"layers_of": "CH", "formula": "CH", "series": "Only the coverage changes.", "face": "Al₃Ti(110)", "about": "Part of a network of reactions for the thermal atomic layer deposition of Al3Ti on itself. The slab was cut from the crystal at rev-vdW-DF2's lattice (a = 3.833, c = 8.610 Å), and is 8.1 Å thick, with its lowest 57% of atoms held and Al outermost. In rev-vdW-DF2 it had the lowest surface energy of 23 endings of 9 low-index faces that aren't polar, each in its smallest cell, at chemical potentials midway between those of the film's equilibria with its two neighbouring solids. In rev-vdW-DF2's tests of this slab with Cl, CO and an adatom, a finer k-mesh than the energies' moved an energy of adsorption by up to 0.03 eV (1.9%), a wider cell (where the site was the same) by 0.007 eV (0.5%), and more held layers by 0.07 eV (4.5%), where the percentages are of those energies' mean size.", "method": "Plane-wave PAW DFT in our DFT code. rev-vdW-DF2 made the structures and vibrations, from starts that learned potentials proposed, and r²SCAN+rVV10, optB88-vdW and RPBE are single points on those structures. optB88-vdW is close kin to rev-vdW-DF2, so their agreement shows little. RPBE has no dispersion, so it binds large fragments too weakly, to the slab and to each other. A star marks what is adsorbed. Energies are electronic, with no zero-point energy unless they say so. PET-MAD ran with D3 dispersion. The slab is Al66Ti18, with its lowest 48 atoms held, in a cell of 1.40 nm² by 22.5 Å, with a dipole correction. Its k-mesh is 2×2 shifted for structures and 3×3 shifted for energies, which are extrapolated from a Gaussian smearing of 0.2 eV. Each energy had a search for lower electronic states. rev-vdW-DF2's also tested for a magnet, and the other methods have spin only where it found one. Each layer is the lowest that was found with every copy whole and touching the slab, and with no atom of the slab over about 1.8 Å from its site. It has to repeat with the cell, so an order that doesn't fit is missed. Copies may not come within bonding distance, of about 1.25 single bonds, except by metal, Si or B atoms, or as bare P. Nothing here tests a layer against breaking up, or against a compound of the film.", "known_errors": ["Against 9 binding energies of H, O and small molecules on Ru, Rh and Ir, derived from measurements, the mean absolute error was 0.33 eV (29% of the mean size) in rev-vdW-DF2, 0.49 (43%) in r²SCAN+rVV10, 0.33 (29%) in optB88-vdW and 0.29 (25%) in RPBE. In rev-vdW-DF2, all of them were too strong. RPBE's error is mostly that of NH₃ and two alkanes, which it binds too weakly or not at all. In rev-vdW-DF2, 7 differences between them of over 0.2 eV (0.61 on average) were 25% off, and 100% had the right sign. So rev-vdW-DF2 missed our pass mark (0.2 eV and 25%, with differences under 50% off and 85% right in sign). Trends between faces are barely tested. No measured case had a halogen, a precursor or a large ligand, or was on Mo or a compound.", "Against the 7 densest layers seen in vacuum on Ru and Rh, the mean absolute error was 0.10 of a layer (17% of the mean size) in rev-vdW-DF2, 0.14 (23%) in r²SCAN+rVV10, 0.10 (17%) in optB88-vdW and 0.08 (14%) in RPBE. Ours end where one more molecule binds by under 30 kT, partly at assumed temperatures, and Cl's and Br's were 56% and 31% too dense in rev-vdW-DF2, though slow sticking may limit the measured ones. Against 2 measured falls of binding with coverage on Ru, the mean absolute error was 0.18 eV (41% of the mean size) in rev-vdW-DF2, 0.15 (34%) in r²SCAN+rVV10, 0.18 (40%) in optB88-vdW and 0.07 (16%) in RPBE. So rev-vdW-DF2 met our pass mark (20% in the layers, and 0.2 eV and 50% in the falls). No measured case was of a large ligand, or on Mo or a compound.", "For 42 random fragments and faces, a search twice as long from another seed differed by 0.010 eV a copy on average over 216 counts (4% of their mean change with coverage), and 0.24 at worst, where no atom of the slab had moved by over 0.8 Å. Where one had, it was 0.037 eV a copy on average over 69 counts (11% of their mean change with coverage), and 0.23 at worst.", "In 54 random cases with no spin in the narrower cells, VASP's r²SCAN+rVV10 gave the changes in a copy's mean energy with coverage within 0.011 eV of this program's on average (2.4% of their mean size), and 0.05 eV at worst."], "search": "At each count the learned potential PET-MAD began 64 to 112 relaxations, of ordered and random arrangements and of changes to the lowest. Another learned potential also ranked the lowest, with short anneals. DFT relaxed up to 4 of each count, and a lower one may exist.", "reaction": "CH4(g) → CH* + 1.5 H2(g)", "how_to_read": "A further copy's energy is the mean for those added since the row before. Structures have z from the clean slab's highest atom. Distances between copies leave out H. Only the last listed copy vibrates, with everything else still, and it needn't be a typical one.", "clean_face_in_rev-vdW-DF2": {"sides_Å": [[10.84, 0.0], [-2.71, 12.91]], "repeats_of_its_smallest_cell": 6, "work_function_eV": 4.3, "highest_atoms_Å": "Ti 2.71 0.00 -1.28; Ti 8.13 0.00 -1.28; Ti 5.42 4.30 -1.28; Ti 0.00 4.30 -1.28; Ti 2.71 8.61 -1.28; Ti 8.13 8.61 -1.28; Al 5.42 0.00 -1.10; Al 0.00 0.00 -1.10; Al 8.13 4.30 -1.10; Al 2.71 4.30 -1.10; Al 5.42 8.61 -1.10; Al 0.00 8.61 -1.10; Al 4.06 2.15 0.00; Al 9.49 2.15 0.00; Al 6.78 6.46 0.00; Al 1.36 6.46 0.00; Al 4.07 10.76 0.00; Al -1.36 10.76 0.00; Al 6.78 2.15 0.00; Al 1.35 2.15 0.00; Al -1.36 6.46 0.00; Al 4.07 6.46 0.00; Al 6.78 10.76 0.00; Al 1.36 10.76 0.00"}, "layers": [{"copies": 1, "per_nm²": 0.7, "each_further_copy_eV": {"rev-vdW-DF2": 1.23, "r²SCAN+rVV10": 1.39, "optB88-vdW": 1.14, "RPBE": 1.65, "range": "0.51 eV, 38% of their mean size (0.25 eV without RPBE)", "signs": "agree"}, "in_rev-vdW-DF2": {"copies_by_their_bonds": {"C to 2 Al and 1 Ti": 1}, "bonds_to_the_slab_Å": {"C–Al": "1.97", "C–Ti": "2.07"}, "mean_bader_charge_e": -1.83, "work_function_eV": 4.23, "largest_move_of_a_slab_atom_Å": 0.27, "the_last_copy's_wavenumbers_cm-1": "405 458 467 581 650 3005", "structure_Å": "C 2.71 9.77 0.67; H 2.71 9.34 1.68"}}, {"copies": 3, "per_nm²": 2.1, "each_further_copy_eV": {"rev-vdW-DF2": 1.25, "r²SCAN+rVV10": 1.41, "optB88-vdW": 1.16, "RPBE": 1.66, "range": "0.50 eV, 36% of their mean size (0.25 eV without RPBE)", "signs": "agree"}, "mean_of_all_copies_eV": {"rev-vdW-DF2": 1.25, "r²SCAN+rVV10": 1.4, "optB88-vdW": 1.16, "RPBE": 1.66}, "in_rev-vdW-DF2": {"copies_by_their_bonds": {"C to 2 Al and 1 Ti": 3}, "bonds_to_the_slab_Å": {"C–Al": "1.95 to 1.97", "C–Ti": "2.09 to 2.12"}, "to_the_nearest_other_copy_Å": "5.14 to 5.90", "mean_bader_charge_e": -1.84, "work_function_eV": 4.17, "largest_move_of_a_slab_atom_Å": 0.31, "the_last_copy's_wavenumbers_cm-1": "369 474 502 579 634 3022", "structure_Å": "C 2.72 9.81 0.69; H 2.72 9.37 1.70; C 5.43 3.07 0.70; H 5.44 3.55 1.69; C -0.02 5.46 0.70; H -0.03 5.01 1.71"}}, {"copies": 6, "per_nm²": 4.3, "each_further_copy_eV": {"rev-vdW-DF2": 1.37, "r²SCAN+rVV10": 1.49, "optB88-vdW": 1.33, "RPBE": 1.82, "range": "0.49 eV, 33% of their mean size (0.16 eV without RPBE)", "signs": "agree"}, "mean_of_all_copies_eV": {"rev-vdW-DF2": 1.31, "r²SCAN+rVV10": 1.45, "optB88-vdW": 1.24, "RPBE": 1.74}, "in_rev-vdW-DF2": {"copies_by_their_bonds": {"C to 2 Al and 1 Ti": 4, "C to 3 Al and 1 Ti": 2}, "bonds_to_the_slab_Å": {"C–Al": "1.94 to 2.17", "C–Ti": "2.10 to 2.12"}, "to_the_nearest_other_copy_Å": "3.23 to 4.90", "work_function_eV": 4.03, "largest_move_of_a_slab_atom_Å": 0.3, "the_last_copy_is_bonded": "C to 3 Al and 1 Ti", "the_last_copy's_wavenumbers_cm-1": "405 493 498 641 704 2967", "structure_Å": "C 8.14 7.45 0.72; H 8.17 7.90 1.72; C 2.57 1.04 0.72; H 2.51 0.67 1.75; C 2.68 9.75 0.73; H 2.68 9.28 1.72; C 9.75 0.04 0.20; H 10.17 0.03 1.23; C 5.53 3.30 0.76; H 5.55 3.68 1.79; C 6.52 0.02 0.25; H 6.04 -0.01 1.24"}}, {"copies": 9, "per_nm²": 6.4, "each_further_copy_eV": {"rev-vdW-DF2": 1.53, "r²SCAN+rVV10": 1.61, "optB88-vdW": 1.46, "RPBE": 1.99, "range": "0.53 eV, 32% of their mean size (0.15 eV without RPBE)", "signs": "agree"}, "mean_of_all_copies_eV": {"rev-vdW-DF2": 1.38, "r²SCAN+rVV10": 1.5, "optB88-vdW": 1.32, "RPBE": 1.82}, "in_rev-vdW-DF2": {"copies_by_their_bonds": {"C to 2 Al and 1 Ti": 4, "C to 3 Al and 1 Ti": 4, "C to 3 Al": 1}, "bonds_to_the_slab_Å": {"C–Al": "1.90 to 2.15", "C–Ti": "2.06 to 2.61"}, "to_the_nearest_other_copy_Å": "2.94 to 3.71", "work_function_eV": 3.95, "largest_move_of_a_slab_atom_Å": 0.4, "the_last_copy_is_bonded": "C to 3 Al and 1 Ti", "the_last_copy's_wavenumbers_cm-1": "355 477 577 609 698 2889", "structure_Å": "C 0.05 3.36 0.74; H 0.13 3.72 1.77; C 5.42 7.34 0.80; H 5.44 8.04 1.64; C 4.90 0.81 0.36; H 4.96 0.24 1.30; C 0.09 11.72 0.85; H 0.16 12.17 1.85; C 8.09 0.93 0.68; H 8.05 0.56 1.71; C 7.94 9.56 0.68; H 7.82 9.12 1.67; C 1.11 8.57 0.22; H 0.63 8.57 1.21; C 6.90 4.06 0.22; H 7.35 4.04 1.23; C 3.84 4.28 0.20; H 3.53 4.27 1.26"}}, {"copies": 12, "per_nm²": 8.6, "mean_of_all_copies_eV": {"rev-vdW-DF2": 1.49, "r²SCAN+rVV10": 1.61, "optB88-vdW": 1.42, "RPBE": 1.94}, "in_rev-vdW-DF2": {"copies_by_their_bonds": {"C to 3 Al and 1 Ti": 5, "C to 2 Al and 1 Ti": 4, "C to 4 Al and 1 Ti": 3}, "bonds_to_the_slab_Å": {"C–Al": "1.89 to 2.45", "C–Ti": "1.99 to 2.51"}, "to_the_nearest_other_copy_Å": "2.75 to 3.15", "work_function_eV": 3.79, "largest_move_of_a_slab_atom_Å": 1.69, "the_last_copy_is_bonded": "C to 2 Al and 1 Ti", "the_last_copy's_wavenumbers_cm-1": "462 499 565 611 660 2999", "structure_Å": "C 4.03 4.35 0.18; H 3.47 4.43 1.12; C 0.52 8.26 0.28; H 1.35 8.50 0.97; C -0.17 3.11 0.81; H -0.25 3.54 1.82; C 0.74 11.37 1.19; H 0.80 11.91 2.14; C 6.89 12.31 0.30; H 7.13 12.73 1.31; C 9.06 5.42 0.34; H 9.00 4.80 1.25; C 6.49 -0.22 0.08; H 6.27 0.03 1.15; C 6.20 7.65 0.24; H 6.21 8.17 1.21; C 2.90 7.00 0.83; H 2.82 7.60 1.75; C 3.93 9.66 0.27; H 4.07 9.09 1.20; C 8.62 9.12 1.01; H 7.90 9.05 1.84; C 2.86 1.29 1.01; H 2.75 1.13 2.09"}}, {"copies": 13, "per_nm²": 9.3, "mean_of_all_copies_eV": {"rev-vdW-DF2": 1.54, "r²SCAN+rVV10": 1.66, "optB88-vdW": 1.46, "RPBE": 1.99}, "in_rev-vdW-DF2": {"copies_by_their_bonds": {"C to 3 Al and 1 Ti": 7, "C to 2 Al and 1 Ti": 5, "C to 4 Al and 1 Ti": 1}, "bonds_to_the_slab_Å": {"C–Al": "1.89 to 2.21", "C–Ti": "1.97 to 2.61"}, "to_the_nearest_other_copy_Å": "2.56 to 3.52", "work_function_eV": 3.79, "largest_move_of_a_slab_atom_Å": 1.58, "the_last_copy_is_bonded": "C to 3 Al and 1 Ti", "the_last_copy's_wavenumbers_cm-1": "323 436 540 661 713 2828", "structure_Å": "C 2.26 8.88 1.09; H 2.88 8.66 1.97; C 2.35 1.54 1.55; H 1.78 1.66 2.47; C 8.25 1.15 0.74; H 8.32 0.72 1.75; C 4.92 0.94 0.42; H 5.09 0.35 1.35; C -1.15 8.92 0.23; H -1.22 8.61 1.30; C -0.09 3.42 0.95; H 0.07 3.54 2.03; C 4.35 11.76 0.18; H 4.21 12.22 1.16; C 7.51 12.19 0.24; H 7.62 12.78 1.17; C -0.25 11.48 1.42; H -0.40 11.67 2.50; C 7.15 3.91 0.16; H 7.22 4.37 1.17; C 6.53 8.87 0.19; H 6.28 8.69 1.26; C 0.08 5.98 0.99; H -0.03 5.68 2.03; C 3.88 4.36 0.27; H 3.22 4.71 1.11"}}], "denser_layers": "With 14 copies PET-MAD's relaxations left no such layer: two copies came within bonding distance (22 starts); one of the slab's atoms left its site (10 starts). DFT didn't try that count. So the last row is where the search ended, and a real layer may saturate before or after it.", "lower_structures": ["In rev-vdW-DF2, with 13 in the cell, a start in which one of the slab's atoms left its site ended 0.28 eV a cell lower, so that layer is at best metastable."], "whether_the_methods_agree_on_further_copies": {"margin_eV": 0.05, "on_each_member's_sign": {"agree": 4, "disagree": 0}, "on_each_pair's_order": {"agree": 5, "disagree": 0, "too_close_to_tell": 1}}, "doubts": ["Some of these results are doubtful; see the notes after them."], "notes_on_the_results": {"doubts": ["With 12, 13 in the cell, atoms of the slab move by up to 1.7 Å, which the listed structures don't show. So those energies include a lifting of atoms or a rebuilding of the face, which wasn't searched for itself. They can lie several eV a cell above the lowest, so no further copy's energy is listed between such a row and the next."]}, "run_times": ["a search for a fragment's layers with the learned potential PET-MAD (120 atoms): 2,336 s on 16 vCPUs (AMD EPYC).", "anneals by molecular dynamics, and relaxations with a learned potential, and not DFT, 6 runs (86 to 110 atoms): 91 to 130 s each on one shared H100.", "relaxations with a learned potential, and not DFT, 6 runs (86 to 110 atoms): 1 to 3 s each on one shared H100.", "rev-vdW-DF2 relaxation of a slab in our DFT code, 24 runs (84 to 110 atoms): 22 to 209 s each on 16 vCPUs (AMD EPYC).", "rev-vdW-DF2 single point on a slab in our DFT code, with a search for lower electronic states, 8 runs (84 to 110 atoms): 23 to 285 s each on 16 vCPUs (AMD EPYC).", "r²SCAN+rVV10 single point on a slab in our DFT code, with a search for lower electronic states, 7 runs (84 to 110 atoms): 93 to 172 s each on 16 vCPUs (AMD EPYC).", "optB88-vdW single point on a slab in our DFT code, with a search for lower electronic states, 7 runs (84 to 110 atoms): 43 to 56 s each on 16 vCPUs (AMD EPYC).", "RPBE single point on a slab in our DFT code, with a search for lower electronic states, 7 runs (84 to 110 atoms): 29 to 45 s each on 16 vCPUs (AMD EPYC).", "rev-vdW-DF2 force constants of an adsorbate by finite differences in our DFT code, 6 runs (86 to 110 atoms): 147 to 201 s each on 16 vCPUs (AMD EPYC)."]}